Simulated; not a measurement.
{"formula": "GdAsTe", "space_group": "Pnma", "property": "electric field gradients and quadrupole couplings", "method": {"name": "r²SCAN+rVV10", "program": "dft", "known_error": "In our tests on 74 crystals, none a known magnet or with a U, 83 quadrupole couplings lay typically 10% from the measured ones, but small ones can be far off, and in four salts with nearly degenerate d orbitals Fe's Mössbauer splittings were mostly 1.6 to 3 times too large."}, "notes": ["The gradients are for atoms at rest. Vzz is the tensor's principal value of largest size. A coupling is the size of eQVzz/h, for the isotope's tabulated quadrupole moment Q (Stone, IAEA, INDC(NDS)-0833, 2021).", "Spin–orbit coupling is left out, which can move the gradients at and beside Gd and Te. In our tests it moved some heavy elements' by next to nothing, and Bi's in Bi₂Se₃ by over half.", "The gradient at Gd is less sure than the known error says: in our tests on three metals, Gd's was 0.4 to 1.6 times the measured one.", "The gradients are those of the magnetic state, whose order, uneven filling of the orbitals or slight distortion can give a site a gradient or an asymmetry that the structure's symmetry forbids. Where it makes a site's atoms differ, the largest is given. An NQR line leaves out the hyperfine field of that order, which would split it.", "The remaining notes are on the crystal's structure and ground state.", "r²SCAN+rVV10 can choose the wrong magnetic order, or give one to a crystal that really has none."], "caution": "The crystal's structure or ground state is in some doubt; see the notes after the results.", "structure": {"cell": {"a": 7.58, "b": 4.061, "c": 9.965}, "sites": [["Gd", "4c", 0.2296, 0.25, 0.1582], ["As", "4c", 0.0948, 0.25, 0.4609], ["Te", "4c", 0.0862, 0.25, 0.8511]], "relaxed_in": "r²SCAN+rVV10", "starting_structure": "a measured one from the Crystallography Open Database"}, "values": {"sites": {"Gd": {"Vzz_1e21_V_per_m2": -1.26, "asymmetry": 0.31, "isotope": "155Gd", "quadrupole_coupling_size_MHz": 38.6, "highest_NQR_line_MHz": 19.6}, "As": {"Vzz_1e21_V_per_m2": -28.2, "asymmetry": 0.35, "Vzz_axis": "at 89° to its shortest bond (to As)", "isotope": "75As", "quadrupole_coupling_size_MHz": 212, "highest_NQR_line_MHz": 108}, "Te": {"Vzz_1e21_V_per_m2": 5.82, "asymmetry": 0.31}}}, "ground_state": {"method": "r²SCAN+rVV10", "program": "dft", "energy_above_hull_meV_per_atom": 0, "magnetic_order": "antiferromagnetic"}, "notes_on_the_results": {"notes": ["By Löwdin's projections, As's p orbital along the axis of Vzz holds 1.43 electrons, and the two across it 1.01 each on average. These counts move charge from anions to cations, so they compare only between sites with like neighbours, and to about 0.03 electron. In our tests such counts followed large changes of a gradient, but not always those of about 10%.", "The remaining notes are on the crystal's structure and ground state.", "In r²SCAN+rVV10, a gap as narrow as this crystal's is often half the real one, or less."]}, "run_times": {"this_property": ["r²SCAN+rVV10 single point with electric field gradients (12 atoms, 120 k-points, spin-polarised): 56 s on 16 vCPUs (AMD EPYC).", "r²SCAN+rVV10 single point (12 atoms, 120 k-points, spin-polarised): 62 s on 16 vCPUs (AMD EPYC).", "Together these used 31 vCPU-minutes."]}}